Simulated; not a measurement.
{"formula": "BaGa2O(BO3)2", "space_group": "R32", "property": "Raman spectrum", "method": {"name": "harmonic modes at Γ, from force constants, Born charges and Raman tensors by perturbation theory in r²SCAN, with Placzek's formula for a powder's areas at 532 nm and 300 K, off resonance", "program": "The DFT code, with our own scripts for the modes, their symmetries and their areas", "known_error": "In our tests on 40 insulators, half of 110 measured Raman lines were met within 1.4%, and nine in ten within 7%; none of those crystals had an imaginary mode at Γ."}, "notes": ["Strongest means of largest area. Widths aren't calculated, and a narrow line may stand taller.", "A mode whose frequency is imaginary or zero has no Raman strength.", "Only a few kinds of bond are examined in naming a mode's motion, so it may also stretch others.", "A negative frequency is an imaginary one.", "Stability away from Γ wasn't calculated.", "The remaining notes are on the crystal's structure and ground state.", "The gap in r²SCAN is typically 20 to 30% too narrow, by our tests."], "caution": "Some of these results are doubtful; see the notes after them.", "values": {"lines_allowed_by_symmetry": 16, "strongest_line_cm-1": null, "strongest_line_percent_of_area": null, "strongest_line_efficiency_1e-9_per_cm_per_sr": null, "total_efficiency_1e-9_per_cm_per_sr": null, "lines": [{"frequency_cm-1": -61, "symmetry": "E", "area_percent_of_strongest": null, "kinetic_energy_and_motion": "O 91%"}, {"frequency_cm-1": 76, "symmetry": "E", "area_percent_of_strongest": null, "kinetic_energy_and_motion": "O 56%, Ga 34%"}, {"frequency_cm-1": 105, "symmetry": "E", "area_percent_of_strongest": null, "kinetic_energy_and_motion": "Ba 56%, O 21%, Ga 21%"}, {"frequency_cm-1": 173, "symmetry": "A1", "area_percent_of_strongest": null, "kinetic_energy_and_motion": "O 88%"}, {"frequency_cm-1": 194, "symmetry": "E", "area_percent_of_strongest": null, "kinetic_energy_and_motion": "O 76%, Ga 22%"}, {"frequency_cm-1": 204, "symmetry": "E", "area_percent_of_strongest": null, "kinetic_energy_and_motion": "O 69%, Ga 25%; turns BO₃ groups"}, {"frequency_cm-1": 309, "symmetry": "A1", "area_percent_of_strongest": null, "kinetic_energy_and_motion": "O 48%, Ga 47%"}, {"frequency_cm-1": 386, "symmetry": "E", "area_percent_of_strongest": null, "kinetic_energy_and_motion": "O 68%, Ga 25%"}, {"frequency_cm-1": 391, "symmetry": "E", "area_percent_of_strongest": null, "kinetic_energy_and_motion": "O 70%, Ga 24%"}, {"frequency_cm-1": 449, "symmetry": "A1", "area_percent_of_strongest": null, "kinetic_energy_and_motion": "Ga 49%, O 35%, B 16%"}, {"frequency_cm-1": 667, "symmetry": "E", "area_percent_of_strongest": null, "kinetic_energy_and_motion": "O 83%; bends BO₃ groups"}, {"frequency_cm-1": 670, "symmetry": "E", "area_percent_of_strongest": null, "kinetic_energy_and_motion": "O 84%; bends BO₃ groups"}, {"frequency_cm-1": 750, "symmetry": "A1", "area_percent_of_strongest": null, "kinetic_energy_and_motion": "B 69%, O 29%; bends BO₃ groups"}, {"frequency_cm-1": 1024, "symmetry": "A1", "area_percent_of_strongest": null, "kinetic_energy_and_motion": "O 99%; stretches B–O symmetrically"}, {"frequency_cm-1": 1249, "symmetry": "E", "area_percent_of_strongest": null, "kinetic_energy_and_motion": "B 72%, O 28%; stretches B–O antisymmetrically"}, {"frequency_cm-1": 1257, "symmetry": "E", "area_percent_of_strongest": null, "kinetic_energy_and_motion": "B 73%, O 27%; stretches B–O antisymmetrically"}], "optical_modes_by_where_symmetry_allows_them": {"Raman": "5A1", "infrared": "6A2", "Raman and infrared": "11E"}, "mean_electronic_permittivity": 2.56}, "structure": {"cell": {"a": 5.034, "c": 25.68}, "sites": [["Ba", "3a", 0, 0, 0], ["Ga", "6c", 0, 0, 0.4321], ["B", "6c", 0, 0, 0.263], ["O", "3b", 0, 0, 0.5], ["O", "18f", 0.0357, 0.4297, 0.9327]], "relaxed_in": "r²SCAN", "starting_structure": "a calculated one from the Alexandria database"}, "ground_state": {"method": "r²SCAN", "program": "dft", "energy_above_hull_meV_per_atom": 55, "magnetic_order": "none"}, "notes_on_the_results": {"notes": ["By the unsettled areas, the line of largest area above 50 cm⁻¹, at 76 cm⁻¹ and of symmetry E, has an efficiency of 47.8 × 10⁻⁹ per cm and steradian, and 43% of the area of all the transverse lines above 50 cm⁻¹. Together, they have 111 × 10⁻⁹ per cm and steradian.", "The line at 309 cm⁻¹ is 72% as strong as the strongest, so the calculation's error could make them change places.", "No strongest line or area counts as a value, since the structure is unstable as calculated.", "For the three strongest lines by the unsettled areas, the sites with at least 15% of the kinetic energy are: O2 (38%), Ga (34%) and O1 (18%) in the E line at 76 cm⁻¹; O2 (48%) and Ga (47%) in the A1 line at 309 cm⁻¹; Ga (49%), O2 (35%) and B (16%) in the A1 line at 449 cm⁻¹. An element's sites are numbered in the structure's order.", "An imaginary frequency means that in r²SCAN the crystal would distort along that vibration. Moving the atoms along the vibration at 61i cm⁻¹ would lower the space group to C2, or further, depending on how its components are combined.", "Polar modes are given at their transverse frequencies, with only the Raman area that is scattered within about 15 cm⁻¹ of those. Their longitudinal and oblique waves scatter at other frequencies, up to 1372 cm⁻¹, and are left out of the lines, the total and the shares.", "The remaining notes are on the crystal's structure and ground state.", "The crystal lies 55 meV per atom above another structure of this formula, a measured one (COD 6000028) in space group Cmcm."]}, "run_times": {"this_property": ["r²SCAN DFPT Γ-point phonons, permittivity and Born charges with their ground state (12 atoms, 49 k-points, further k-points of its own for the field's response): 34 s on 16 vCPUs (Intel Xeon).", "r²SCAN DFPT Raman tensors and χ⁽²⁾ with their ground state (12 atoms, 3×3×3 k-mesh, 5×5×5 k-mesh for the density and further k-points of its own for the field's response): 51 s on 16 vCPUs (Intel Xeon).", "Together these used 23 vCPU-minutes."]}}